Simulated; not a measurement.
{"formula": "CsNaNbCl6", "space_group": "P-31c", "property": "relaxed structure and formation energy", "method": {"name": "r²SCAN+rVV10", "program": "dft"}, "notes": ["A learned potential took the relaxation's first steps, and DFT finished it. No distortion of lower symmetry was looked for, except any that an order of spins or orbitals brings, so the crystal may be unstable against one.", "The hull is built from a list of measured and predicted phases of these elements, in the same method. Most of those were relaxed by a learned potential and then loosely by DFT, which in a few left the potential's cell as it was.", "In our tests the cohesive energies of 22 transition metals missed by 0.4 eV per atom on average, and a compound carries its elements' errors in proportion.", "The formation energy is relative to bcc Cs, bcc Na, bcc Nb and Cl₂ molecules.", "Our list of phases has no other structure of this formula, so none was compared.", "Without a U, the gap in r²SCAN+rVV10 of a compound with moments on an open d shell can be several times too narrow.", "r²SCAN+rVV10 can choose the wrong magnetic order, or give one to a crystal that really has none."], "caution": "Some of these results are doubtful; see the notes after them.", "structure": {"cell": {"a": 6.789, "c": 15.063}, "sites": [["Cs", "2b", 0, 0, 0], ["Na", "2c", "1/3", "2/3", 0.25], ["Nb", "2d", "2/3", "1/3", 0.25], ["Cl", "12i", 0.0362, 0.3843, 0.6557]], "relaxed_in": "r²SCAN+rVV10", "before_relaxation": {"source": "a calculated one from the Alexandria database", "space_group": "P-31c", "cell": {"a": 7.057, "c": 14.985}, "sites": [["Cs", "2b", 0, 0, 0], ["Na", "2c", "1/3", "2/3", 0.25], ["Nb", "2d", "2/3", "1/3", 0.25], ["Cl", "12i", 0.0421, 0.3948, 0.6552]]}}, "values": {"formation_energy_eV_per_atom": -1.885, "energy_above_hull_meV_per_atom": 72, "cohesive_energy_eV_per_atom": 3.72, "band_gap_eV": 0.43, "gap_is_direct": true, "least_direct_gap_eV": 0.43, "density_g_per_cm3": 2.55, "volume_Å3_per_atom": 33.4, "magnetic_order": "ferromagnetic", "kind_of_order_is_decided_in_this_method": false, "net_moment_μB_per_formula_unit": 1.0, "dimensions_of_bonding": 3, "is_polar": false, "nearest_neighbours_Å": {"Nb–Cl": 2.43, "Na–Cl": 2.75, "Cs–Cl": 3.42}, "neighbours": {"Cs": "6 Cl at 3.42 Å [CsCl₆ octahedron, angles 78 to 102°]", "Na": "6 Cl at 2.75 Å [NaCl₆ octahedron, angles 76 to 96°]", "Nb": "6 Cl at 2.43 Å [NbCl₆ octahedron]", "Cl": "1 Nb at 2.43 Å, 1 Na at 2.75 Å and 1 Cs at 3.42 Å"}, "shortest_distances_of_other_pairs_Å": {"Na–Nb": 3.92}, "lowest_mixture_of_other_formulas": [{"formula": "CsNbCl6", "space_group": "C2/c", "share_of_atoms": 0.356, "formation_energy_eV_per_atom": -1.857, "structure_is_from": "the Materials Project"}, {"formula": "Cs2NbCl6", "space_group": "I4/mmm", "share_of_atoms": 0.3, "formation_energy_eV_per_atom": -2.057, "structure_is_by_analogy": true}, {"formula": "NaCl", "space_group": "Fm-3m", "share_of_atoms": 0.222, "formation_energy_eV_per_atom": -2.147, "structure_is_from": "the Materials Project"}, {"formula": "Nb3Cl8", "space_group": "P-3m1", "share_of_atoms": 0.122, "formation_energy_eV_per_atom": -1.655, "structure_is_from": "the Materials Project"}], "energy_above_that_mixture_meV_per_atom": 72}, "notes_on_the_results": {"notes": ["Through its 6 Cl, Na shares edges with 3 Nb. Through its 6 Cl, Nb shares edges with 3 Na. That count leaves out Cs.", "The magnetic order is undecided, since the lowest states are too close to rank with confidence.", "The gap depends on the order: in r²SCAN+rVV10 and on the same k-points, another state, with opposed spins and no net moment, has a gap that is 0.05 eV wider.", "A distortion to a lower symmetry strains the crystal by up to 0.8% and shifts atoms by up to 0.04 Å, which is averaged out in the structure that is given. Before that averaging, Nb has 6 Cl (2 at 2.41, 2 at 2.43 and 2 at 2.44 Å).", "The band gap is direct, at M. Both edges of the gap belong to the majority spin."], "on_the_method": {"known_error": "On compounds with a large volume per atom in our tests, it missed measured formation enthalpies by 0.06 eV per atom and volumes by 1.7% on average. Its competing phases and elements may have used any of our builds. Put on one zero, their energies agreed within 0.13 meV per atom in nine of ten, but about one magnetic run in fifty ended in another state."}}, "run_times": {"relaxation_and_ground_state": ["The learned potential PET-MAD, first guess at the structure, which DFT may not use (18 atoms): 17 s on 4 vCPUs (AMD EPYC).", "r²SCAN+rVV10 single point, 9 runs (spin-polarised): from 19 s (18 atoms, 75 k-points, light settings) to 1.8 min (18 atoms, 256 k-points) on 16 vCPUs (Intel Xeon), summing to 5.5 min.", "r²SCAN+rVV10 relaxation (18 atoms, 75 k-points, spin-polarised, 6 steps): 2.0 min on 16 vCPUs (Intel Xeon).", "r²SCAN+rVV10 single point, 19 runs: from 6 s (18 atoms, 75 k-points, light settings) to 66 s (36 atoms, 48 k-points, spin-polarised, light settings) on 16 vCPUs (Intel Xeon), summing to 9.2 min.", "r²SCAN+rVV10 relaxation, 2 runs (spin-polarised): 40 s (18 atoms, 30 k-points, 8 steps) and 52 s (36 atoms, 20 k-points, 6 steps) on 16 vCPUs (Intel Xeon).", "r²SCAN+rVV10 single point with band energies, 2 runs (18 atoms, 75 k-points, spin-polarised): 27 s (bands at 10 k-points) and 64 s (bands at 80 k-points) on 16 vCPUs (Intel Xeon).", "Together these used 5.3 vCPU-hours."]}}